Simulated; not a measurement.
{"series": "Ions by the loss of NH3 from M(CO)5(NH3), in the gas", "what_changes": "the central atom, M", "about": "These values are gathered from the members' own records, and the series may have further members that aren't given here. A pair of members is compared in the methods that have both. The methods disagree on it if two put it in opposite orders, each by more than any stated margin, and it's otherwise too close to tell if one is within that margin. Signs are counted likewise. A percentage is null where the mean size is within the margin. Agreement between methods doesn't show that they're right.", "quantities": [{"quantity": "the threshold at 0 K of dissociative ionisation, in eV", "methods_and_checks": ["A threshold is the least energy that an electron has to bring for the parts at rest, with no barrier or resonance calculated, and a negative one means that the step gives out energy. Single points in PySCF, in a triple-zeta basis with diffuse functions (quadruple zeta for CCSD(T)), on ωB97X-D3(BJ) structures, with a shared spin–orbit shift and, unless the value is vertical, zero-point energy. A member may never have been made. Each ion has the lowest form that any start reached. Other isomers weren't searched for, and may lie lower. The check that follows covers only the members that are marked as within it. On 16 measured thresholds of dissociative ionisation (of halomethanes, three hydrides and three carbonyls), ωB97M-V is off by a mean of 0.25 eV (2.1%), which passes the limit of 3% that was set beforehand, as do its trends."], "members": [{"member": "e⁻ + Cr(CO)5(NH3) → Cr(CO)5⁺ + NH3 + 2 e⁻", "note": "The methods disagree on the spin of Cr(CO)5⁺: the quartet is lower in ωB97M-V, by up to 0.03 eV. The relaxed Cr(CO)5⁺ is taken as the doublet in every method. ωB97M-V lies 0.62 eV outside the other functionals' range for this value, so the main value is unsure. In smaller compounds of transition metals where it did so, CCSD(T) usually lay towards the others. Its own record has more doubts.", "ωB97M-V": 8.59, "PBE0-D3(BJ)": 9.21, "r²SCAN-D4": 9.66, "B2GP-PLYP-D3(BJ)": 10.27}, {"member": "e⁻ + W(CO)5(NH3) → W(CO)5⁺ + NH3 + 2 e⁻", "note": "ωB97M-V lies 0.49 eV outside the other functionals' range for this value, so the main value is unsure. In smaller compounds of transition metals where it did so, CCSD(T) usually lay towards the others.", "ωB97M-V": 9.29, "PBE0-D3(BJ)": 9.78, "r²SCAN-D4": 9.97, "B2GP-PLYP-D3(BJ)": 9.9}], "agreement": {"margin": 0.05, "all methods": {"on_each_member's_sign": {"agree": 2, "disagree": 0}, "on_each_pair's_order": {"agree": 0, "disagree": 1}}, "PBE0-D3(BJ) against ωB97M-V": {"on_each_member's_sign": {"agree": 2, "disagree": 0}, "on_each_pair's_order": {"agree": 1, "disagree": 0}, "mean_difference": 0.555, "mean_absolute_difference_as_percent_of_the_mean_size": 6.2, "mean_absolute_difference_in_changes_between_members_as_percent_of_their_mean_size": 18.6}, "r²SCAN-D4 against ωB97M-V": {"on_each_member's_sign": {"agree": 2, "disagree": 0}, "on_each_pair's_order": {"agree": 1, "disagree": 0}, "mean_difference": 0.875, "mean_absolute_difference_as_percent_of_the_mean_size": 9.8, "mean_absolute_difference_in_changes_between_members_as_percent_of_their_mean_size": 55.7}, "B2GP-PLYP-D3(BJ) against ωB97M-V": {"on_each_member's_sign": {"agree": 2, "disagree": 0}, "on_each_pair's_order": {"agree": 0, "disagree": 1}, "mean_difference": 1.15, "mean_absolute_difference_as_percent_of_the_mean_size": 12.8, "mean_absolute_difference_in_changes_between_members_as_percent_of_their_mean_size": 152.9}}}, {"quantity": "the threshold at 0 K of dissociative attachment, with the electron on what remains, in eV", "methods_and_checks": ["A threshold is the least energy that an electron has to bring for the parts at rest, with no barrier or resonance calculated, and a negative one means that the step gives out energy. Single points in PySCF, in a triple-zeta basis with diffuse functions (quadruple zeta for CCSD(T)), on ωB97X-D3(BJ) structures, with a shared spin–orbit shift and, unless the value is vertical, zero-point energy. A member may never have been made. Each ion has the lowest form that any start reached. Other isomers weren't searched for, and may lie lower. Thresholds of attachment aren't checked against measurements."], "members": [{"member": "e⁻ + Cr(CO)5(NH3) → Cr(CO)5⁻ + NH3", "note": "In the reference determinant of B2GP-PLYP-D3(BJ), Cr(CO)5⁻ is a mixture of spins (⟨S²⟩ is 1.06, against 0.75 for a pure doublet), which makes B2GP-PLYP-D3(BJ) less sure.", "ωB97M-V": -0.75, "PBE0-D3(BJ)": -0.99, "r²SCAN-D4": -1.13, "B2GP-PLYP-D3(BJ)": -0.38}, {"member": "e⁻ + W(CO)5(NH3) → W(CO)5⁻ + NH3", "ωB97M-V": -0.69, "PBE0-D3(BJ)": -0.83, "r²SCAN-D4": -0.94, "B2GP-PLYP-D3(BJ)": -0.65}], "agreement": {"margin": 0.05, "all methods": {"on_each_member's_sign": {"agree": 2, "disagree": 0}, "on_each_pair's_order": {"agree": 0, "disagree": 1}}, "PBE0-D3(BJ) against ωB97M-V": {"on_each_member's_sign": {"agree": 2, "disagree": 0}, "on_each_pair's_order": {"agree": 1, "disagree": 0}, "mean_difference": -0.19, "mean_absolute_difference_as_percent_of_the_mean_size": 26.4, "mean_absolute_difference_in_changes_between_members_as_percent_of_their_mean_size": 166.7}, "r²SCAN-D4 against ωB97M-V": {"on_each_member's_sign": {"agree": 2, "disagree": 0}, "on_each_pair's_order": {"agree": 1, "disagree": 0}, "mean_difference": -0.315, "mean_absolute_difference_as_percent_of_the_mean_size": 43.7, "mean_absolute_difference_in_changes_between_members_as_percent_of_their_mean_size": 216.7}, "B2GP-PLYP-D3(BJ) against ωB97M-V": {"on_each_member's_sign": {"agree": 2, "disagree": 0}, "on_each_pair's_order": {"agree": 0, "disagree": 1}, "mean_difference": 0.205, "mean_absolute_difference_as_percent_of_the_mean_size": 28.5, "mean_absolute_difference_in_changes_between_members_as_percent_of_their_mean_size": 550.0}}}]}